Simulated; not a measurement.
{"formula": "CeCr2Al20", "space_group": "Fd-3m", "property": "phonon spectrum", "method": {"name": "harmonic phonons by finite displacements in r²SCAN", "program": "The DFT code for the forces and phonopy 4.13 for the interpolation, with our own scripts for the force constants and sums", "known_error": "In our tests on crystals that r²SCAN makes magnetic metals, the highest optical frequency at Γ, without any longitudinal shift, was typically 4% from the measured one and at worst 19% (12 crystals), but it gave a stable ferromagnet (hcp Co) a large imaginary mode in two programs."}, "notes": ["The force constants are from frozen waves at 3 distinct wavevectors, on a superlattice that is at least 20 Å across.", "The electrons are smeared by 0.15 eV, which weakens any anomaly that comes from the Fermi surface.", "The sums over the modes are given whether or not the crystal survives to each temperature, and leave out anharmonicity, thermal expansion, the electrons' part and the spins' part.", "The k-points can move a metal's low modes far: in our tests a denser mesh raised one by half in one metal, and made a large imaginary one real in another.", "An instability that the Fermi surface causes between the calculated wavevectors could be missed, as could a weak one to a uniform strain.", "The Debye temperature is that of a Debye spectrum with the same mean frequency, and can lie far from the usual one, which rests on the sound waves.", "The dispersion's lines are in the reciprocal axes of the conventional cell, and run from Γ up to the wave that doubles the primitive cell. A point with * is interpolated, which is least sure for the lowest branches, and can make a real mode imaginary. Only the lowest and the highest modes are listed, and … stands for the rest.", "The remaining notes are on the crystal's structure and ground state.", "r²SCAN leaves the 4f electron of trivalent Ce at the Fermi level, which can make an insulator a metal. A partly filled 4f shell has several states in r²SCAN, and a calculation can end in one that is up to 0.1 eV per atom above the lowest.", "r²SCAN can give a metal moments that are too large, or that the real one lacks, and can choose the wrong order."], "structure": {"origin_choice": 2, "cell": {"a": 14.375}, "sites": [["Ce", "8a", 0.125, 0.125, 0.125], ["Cr", "16d", 0.5, 0.5, 0.5], ["Al", "16c", 0, 0, 0], ["Al", "48f", 0.4894, 0.125, 0.125], ["Al", "96g", 0.0584, 0.0584, 0.3263]], "relaxed_in": "r²SCAN", "starting_structure": "a measured one from the Crystallography Open Database"}, "values": {"has_imaginary_modes": false, "highest_frequency_cm-1": 421, "optical_frequencies_at_gamma_cm-1": [97, 100, 100, 100, 112, 112, 114, 114, 114, 115, 115, 115, 123, 123, 123, 124, 124, 124, 130, 130, 130, 161, 161, 164, 164, 164, 166, 166, 173, 173, 173, 177, 177, 177, 181, 181, 181, 183, 183, 183, 197, 200, 200, 200, 200, 200, 202, 202, 202, 205, 205, 205, 217, 217, 218, 218, 218, 222, 222, 222, 222, 222, 232, 232, 232, 235, 239, 239, 239, 247, 247, 247, 251, 251, 251, 253, 253, 253, 259, 259, 259, 261, 261, 261, 264, 264, 264, 269, 272, 277, 287, 287, 290, 290, 290, 291, 291, 291, 298, 298, 306, 309, 309, 309, 311, 311, 319, 319, 319, 321, 323, 323, 323, 332, 332, 332, 333, 333, 355, 355, 355, 363, 363, 363, 375, 375, 375, 384, 386, 404, 404, 404, 421, 421, 421], "frequencies_at_zone_boundary_cm-1": {"L": [75, 75, 78, 78, 102, 104, 108, 110, 114, 114, 116, 116, 117, 117, 120, 124, 124, 124, 125, 128, 128, 137, 137, 141, 142, 142, 161, 161, 165, 168, 168, 169, 172, 172, 175, 175, 176, 176, 180, 185, 188, 188, 188, 188, 194, 195, 195, 201, 203, 203, 204, 206, 206, 206, 209, 209, 212, 212, 214, 214, 216, 216, 222, 222, 222, 228, 228, 230, 230, 230, 238, 240, 248, 248, 248, 248, 251, 251, 258, 258, 259, 261, 261, 264, 266, 266, 270, 270, 272, 272, 272, 273, 275, 275, 278, 280, 284, 284, 289, 289, 291, 297, 297, 298, 298, 300, 312, 312, 312, 316, 316, 321, 324, 325, 325, 326, 339, 339, 347, 347, 352, 352, 355, 370, 371, 371, 371, 374, 375, 375, 375, 379, 400, 400, 409, 412, 418, 418], "X": [83, 83, 95, 95, 102, 102, 104, 104, 105, 105, 117, 117, 119, 119, 121, 121, 125, 125, 131, 131, 133, 133, 141, 141, 150, 150, 150, 150, 160, 160, 166, 166, 174, 174, 174, 174, 177, 177, 185, 185, 186, 186, 188, 188, 194, 194, 200, 200, 200, 200, 201, 201, 203, 203, 205, 205, 217, 217, 218, 218, 222, 222, 227, 227, 229, 229, 231, 231, 234, 234, 238, 238, 242, 242, 244, 244, 246, 246, 251, 251, 253, 253, 253, 253, 259, 259, 265, 265, 268, 268, 279, 279, 280, 280, 287, 287, 289, 289, 294, 294, 300, 300, 303, 303, 303, 303, 303, 303, 308, 308, 316, 316, 322, 322, 324, 324, 348, 348, 355, 355, 356, 356, 362, 362, 367, 367, 370, 370, 376, 376, 378, 378, 400, 400, 410, 410, 416, 416]}, "dispersion_cm-1": {"(ζ, 0, 0)": {"ζ = 0": [0, 0, 0, 97, 100, 100, 100, 112, 112, 114, 114, 114, 115, 115, 115, 123, 123, 123, 124, 124, 124, 130, 130, 130, 161, 161, 164, 164, 164, 166, 166, 173, 173, 173, 177, 177, 177, 181, 181, 181, "…", 375, 375, 375, 384, 386, 404, 404, 404, 421, 421, 421], "ζ = 1/2*": [50, 50, 78, 99, 102, 102, 105, 108, 108, 109, 111, 111, 118, 120, 120, 123, 123, 123, 124, 125, "…", 382, 402, 402, 404, 418, 419, 419], "ζ = 1": [83, 83, 95, 95, 102, 102, 104, 104, 105, 105, 117, 117, 119, 119, 121, 121, 125, 125, 131, 131, 133, 133, 141, 141, 150, 150, 150, 150, 160, 160, "…", 376, 376, 378, 378, 400, 400, 410, 410, 416, 416]}, "(ζ, ζ, 0)": {"ζ = 0": [0, 0, 0, 97, 100, 100, 100, 112, 112, 114, 114, 114, 115, 115, 115, 123, 123, 123, 124, 124, 124, 130, 130, 130, 161, 161, 164, 164, 164, 166, 166, 173, 173, 173, 177, 177, 177, 181, 181, 181, "…", 375, 375, 375, 384, 386, 404, 404, 404, 421, 421, 421], "ζ = 1/2*": [64, 69, 96, 96, 99, 101, 101, 103, 112, 113, 114, 115, 117, 121, 121, 121, "…", 401, 406, 415, 417, 418], "ζ = 1": [83, 83, 95, 95, 102, 102, 104, 104, 105, 105, 117, 117, 119, 119, 121, 121, 125, 125, 131, 131, 133, 133, 141, 141, 150, 150, 150, 150, 160, 160, "…", 376, 376, 378, 378, 400, 400, 410, 410, 416, 416]}, "(ζ, ζ, ζ)": {"ζ = 0": [0, 0, 0, 97, 100, 100, 100, 112, 112, 114, 114, 114, 115, 115, 115, 123, 123, 123, 124, 124, 124, 130, 130, 130, 161, 161, 164, 164, 164, 166, 166, 173, 173, 173, 177, 177, 177, 181, 181, 181, "…", 375, 375, 375, 384, 386, 404, 404, 404, 421, 421, 421], "ζ = 1/4*": [42, 42, 70, 98, 98, 99, 104, 110, 111, 111, 113, 113, 117, 117, 121, 123, 123, 123, 125, 125, 126, 128, "…", 383, 402, 402, 405, 418, 420, 420], "ζ = 1/2": [75, 75, 78, 78, 102, 104, 108, 110, 114, 114, 116, 116, 117, 117, 120, 124, 124, 124, 125, 128, 128, 137, 137, "…", 379, 400, 400, 409, 412, 418, 418]}}, "density_of_states": {"bin_width_cm-1": 25, "percent_of_modes": [0, 0, 1, 3, 10, 4, 7, 10, 11, 10, 10, 9, 8, 4, 6, 3, 4]}, "mean_frequency_cm-1": 238, "mean_frequency_by_element_cm-1": {"Ce": 118, "Cr": 231, "Al": 245}, "debye_temperature_of_the_mean_frequency_K": 456, "widest_gap_cm-1": 13, "branch_groups": [{"branches": 132, "range_cm-1": [0, 386], "kinetic_energy_percent": {"Al": 87}}, {"branches": 6, "range_cm-1": [399, 421], "kinetic_energy_percent": {"Al": 88, "Cr": 12}}], "zero_point_energy_meV_per_atom": 44.2, "vibrational_free_energy_meV_per_atom": {"50 K": 44, "100 K": 42, "200 K": 31, "298 K": 9, "600 K": -97, "1000 K": -296}, "vibrational_entropy_J_per_K_mol_atoms": {"50 K": 1.1, "100 K": 5.8, "200 K": 16.5, "298 K": 24.9, "600 K": 41.2, "1000 K": 53.7}, "isochoric_heat_capacity_J_per_K_mol_atoms": {"50 K": 3.2, "100 K": 11.0, "200 K": 19.4, "298 K": 22.1, "600 K": 24.2, "1000 K": 24.7}, "isochoric_specific_heat_at_298_K_J_per_g_K": 0.65, "mean_on_site_force_constant_N_per_m": {"Ce": 128, "Cr": 181, "Al": 107}, "rms_displacement_along_one_axis_at_298_K_Å": {"Ce": 0.07, "Cr": 0.066, "Al": 0.089}, "rms_displacement_along_one_axis_at_0_K_Å": {"Ce": 0.033, "Cr": 0.04, "Al": 0.055}}, "ground_state": {"method": "r²SCAN", "program": "dft", "energy_above_hull_meV_per_atom": 0, "magnetic_order": "ferromagnetic"}, "notes_on_the_results": {"notes": ["The zone's boundary is listed only where a wave doubles the cell. The softest mode there has 78% of its kinetic energy on Al and 17% on Cr, and moves the atoms mostly across the wavevector. Al moves furthest.", "The forces are those of its calculated ferromagnetic order at 0 K."]}, "run_times": {"this_property": ["r²SCAN single point, 37 runs (spin-polarised): from 2.5 min (46 atoms, 128 k-points) to 3.3 h (92 atoms, 64 k-points) on 16 vCPUs (Intel Xeon), summing to 53 h.", "phonopy, phonon spectrum and thermal properties from given force constants (46 atoms): 4 s on 4 vCPUs (AMD EPYC).", "phonopy, phonon density of states from given force constants (46 atoms): 2 s on 4 vCPUs (AMD EPYC).", "phonopy, phonon dispersion from given force constants (46 atoms): 2 s on 4 vCPUs (AMD EPYC).", "Together these used 845 vCPU-hours."]}}